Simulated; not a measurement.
{"formula": "Hf5Ge4", "space_group": "P6_3/mcm", "property": "Bader charges", "method": {"name": "r²SCAN, with Bader's analysis of the density", "program": "our DFT code", "known_error": "In our tests on over 100 crystals, our DFT code's and VASP's mean charges of an element differed by 0.01 e in the median, and by about 0.3 e at most, in perchlorates, where our DFT code's match a calculation with all the electrons."}, "notes": ["Sites are numbered by element in the order of the structure's list, and are given only where an element's atoms differ by 0.05 e or more.", "A Bader charge is not an oxidation state: in a salt it's usually smaller, and in an alloy it also counts how the atoms share the space.", "Our own script averages the atoms' charges, and gives any maximum of the density on a bond between two like atoms of a non-metal or metalloid to those atoms.", "Electrons between the atoms, as in an electride, count as an atom's unless the density has a maximum there.", "The values leave out spin–orbit coupling."], "caution": "The crystal's structure or ground state is in some doubt; see the notes after the results.", "structure": {"cell": {"a": 8.232, "c": 5.627}, "sites": [["Hf", "4d", "1/3", "2/3", 0], ["Hf", "6g", 0.2732, 0, 0.25], ["Ge", "2b", 0, 0, 0], ["Ge", "6g", 0.6081, 0, 0.25]], "relaxed_in": "r²SCAN", "starting_structure": "a calculated one from the Open Quantum Materials Database"}, "values": {"mean_charges_e": {"Hf": 1.24, "Ge": -1.55}, "charges_of_unlike_sites_e": {"Hf1": 1.0, "Hf2": 1.41, "Ge1": -1.33, "Ge2": -1.63}, "mean_basin_volumes_Å3": {"Hf": 15.3, "Ge": 22.2}}, "ground_state": {"method": "r²SCAN", "program": "our DFT code", "energy_above_hull_meV_per_atom": 28, "magnetic_order": "none"}, "notes_on_the_results": {"notes": ["The remaining notes are on the crystal's structure and ground state.", "The crystal lies 28 meV per atom above another structure of this formula, one from the Materials Project in space group Pnma."]}, "run_times": {"this_property": ["Our DFT code, r²SCAN single point with Bader charges (18 atoms, 324 k-points): 82 s on 4 vCPUs (Intel Xeon)."]}}